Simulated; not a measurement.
{"formula": "Cu2HgSnTe4", "space_group": "I-42m", "property": "point defect", "of": {"defect": "Sb on Sn's site"}, "method": {"name": "r²SCAN+rVV10 supercell at one k-point, searched from several starting structures in PBEsol, corrected for its size, and set against HSE06's band edges", "program": "VASP 6.6.1, with our DFT code for the band edges and the permittivity, and pydefect 0.10.1 for the correction", "known_error": "Twenty donors' levels were 0.15 eV from measured ones on average, but the seven deeper than 0.1 eV were 0.4 off and the worst 1.4; formation energies were 0.5 eV off for Schottky and Frenkel pairs, nearly all in halides, and a like calculation of neutral oxygen vacancies was 0.8 eV off; those tests had no host whose gap r²SCAN closes."}, "notes": ["Charges from +1 to −1 were calculated, in a supercell of 48 atoms whose images lie 11.6 Å apart. There, at one mean-value k-point, away from Γ, VASP relaxed eight defect structures with PBEsol, and then, with r²SCAN+rVV10, the best at each charge that the defect held. A relaxation stops, often at its first step in the second functional, once it is predicted to gain under 4 meV more in the first or 8 meV in the second, and that gain is counted. One that runs out of steps may have up to 50 meV left. The size correction (after Kumagai and Oba) uses a static permittivity of 13.0 to 14.7 by axis, from our DFT code's perturbation theory with r²SCAN. That functional gives this crystal next to no gap, so the permittivity is a rough one, from a coarse k-mesh that avoids the points of high symmetry, and with the response to a field in HSE06.", "The remaining notes are on the crystal's structure and ground state.", "r²SCAN+rVV10 puts Cu's and Ag's filled d levels too high, so such a compound's gap is typically 0.6 to 1.1 eV too narrow, and can close."], "caution": "Some of these results are doubtful; see the notes after them.", "values": {"host_band_gap_eV": 0.39, "stable_charges": [1, 0], "transition_levels": [{"charges": "+1/0", "above_valence_band_eV": 0.31, "below_conduction_band_eV": 0.08}], "formation_energy_with_fermi_level_at_valence_band_top_eV": {"+1": 0.45, "0": 0.75, "-1": 1.38}, "formation_energy_with_fermi_level_in_mid_gap_eV": 0.64, "growth_for_these_energies": {"favours_the_defect": "most", "chemical_potentials_from_elements_at_0_K_eV": {"Sb": 0.0, "Sn": -0.35}, "in_equilibrium_with": ["elemental Cu", "solid HgTe from the Materials Project", "solid Cu₅Sn₂Te₇ from the Materials Project", "solid SnSb₆Te₁₀ (structure by analogy)"]}, "unpaired_electrons": {"+1": 0, "0": 1}}, "structure": {"cell": {"a": 6.22, "c": 12.295}, "sites": [["Cu", "4d", 0, 0.5, 0.25], ["Hg", "2a", 0, 0, 0], ["Sn", "2b", 0, 0, 0.5], ["Te", "8i", 0.2476, 0.2476, 0.3574]], "relaxed_in": "r²SCAN+rVV10", "starting_structure": "a calculated one from the Materials Project"}, "ground_state": {"method": "r²SCAN+rVV10", "program": "our DFT code", "energy_above_hull_meV_per_atom": 2, "magnetic_order": "none"}, "notes_on_the_results": {"notes": ["Aligned by the mean electrostatic potential, HSE06's valence-band top lies 0.36 eV below r²SCAN+rVV10's, and its conduction-band bottom 0.12 eV above r²SCAN+rVV10's, whose bands overlap by 0.10 eV with the supercell's settings. Since its bands meet or nearly do, r²SCAN+rVV10's edges needn't be the same states as HSE06's, so whatever rests on them is rough. Spin–orbit coupling is left out, and may narrow that gap by up to a few tenths of an eV. Unless it is said below, a deep level stays put while those edges move, so its depth changes by that edge's shift.", "No negative state was found to be stable in the gap (though the crossing (0/−1) lies only 0.24 eV inside the conduction band).", "At a charge of +1, it has 4 Te at 2.82 Å, where Sn had 4 Te at 2.80 Å. At a charge of 0, with one unpaired electron and 66% of the atoms' spin on four Te and one Sb, it has 4 Te at 2.88 Å, where Sn had 4 Te at 2.80 Å.", "These energies put the crystal 2 meV per atom above its competing phases of other formulas, which is within the functional's error, so it is taken as level with them, which narrows the chemical potentials' range or fixes them.", "Not every starting structure settled in the search for a distortion that traps an electron at a charge of +1, so a lower state at a charge of 0 may have been missed.", "The level (+1/0) lies inside r²SCAN's own valence band, and would leave the gap if it moved with that edge to HSE06's. Only the nearest neighbours are listed, so longer bonds may be left out."]}, "run_times": {"this_property": ["Our DFT code, r²SCAN single point, 2 runs (8 atoms): 10 s (36 k-points) and 32 s (392 k-points) on 4 vCPUs (Intel Xeon).", "Our DFT code, r²SCAN single point with band energies, 2 runs (8 atoms, 200 k-points): 13 s (bands at 100 k-points) and 20 s (bands at 301 k-points) on 16 vCPUs (AMD EPYC).", "Our DFT code, r²SCAN single point with band energies, 2 runs (8 atoms): 13 s (75 k-points, bands at 4 k-points) and 23 s (200 k-points, bands at 7 k-points) on 4 vCPUs (Intel Xeon).", "Our DFT code, HSE06 single point with band energies, 2 runs (8 atoms, 75 k-points): 35 s (bands at 1 k-point) and 80 s (bands at 3 k-points) on 16 vCPUs (AMD EPYC).", "Our DFT code, HSE06 single point (8 atoms, 75 k-points): 46 s on 16 vCPUs (AMD EPYC).", "Our DFT code, r²SCAN DFPT permittivity and Born charges with their ground state, stopped by an error (8 atoms, 32 k-points): 15 s on 16 vCPUs (AMD EPYC).", "Our DFT code, HSE06 DFPT permittivity and Born charges with their ground state (8 atoms, 32 k-points): 32 min on 16 vCPUs (AMD EPYC).", "Our DFT code, r²SCAN DFPT Γ-point phonons with their ground state (8 atoms, 32 k-points): 43 min on 4 vCPUs (Intel Xeon).", "pydefect, finite-size charge corrections, 7 runs: 2 s each on 4 vCPUs (AMD EPYC), summing to 14 s.", "Its runs, timed or not, include those on the perfect crystal, and any on an element, but not those behind its hull of competing phases."]}}